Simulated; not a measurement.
{"formula": "LiAc2NpS5", "space_group": "Cmc2_1", "property": "magnetic ground state among collinear orders", "method": {"name": "r²SCAN", "program": "dft", "known_error": "On compounds of Ce, Yb and the actinides in our tests, it told rightly whether a magnet has a net moment or is an antiferromagnet in 29 of 41, and gave moments to 30 of 43 that have no magnetic order."}, "notes": ["The moments are spins alone, and a site's is that within a sphere whose radius is about 0.4 of its atom's shortest bond.", "The values with spin–orbit coupling rest on a further run, with no atom moved and the spins started along c. All the others leave it out. A small change in an actinide's spin doesn't show that the coupling matters little.", "A partly filled 5f shell has several states in r²SCAN, and a calculation can end in one that is up to 0.1 eV per atom above the lowest, with another gap and another ranking of the magnetic orders.", "The moments on neptunium are the spins alone, without the orbital moment, which opposes the spin and is usually as large or larger. The real moments on neptunium, and their order, may be quite different, or they may vanish.", "r²SCAN puts the filled 5f levels of neptunium too high and the empty ones too low, so the real gap may be much wider than r²SCAN's.", "The ground state's band edges weren't searched for again with spin–orbit coupling, so its gap with that may be too wide. The ground state's two gaps alone don't show whether spin–orbit coupling has inverted the bands."], "caution": "Some of these results are doubtful; see the notes after them.", "structure": {"cell": {"a": 4.18, "b": 17.143, "c": 12.34}, "sites": [["Li", "4a", 0, 0.0138, 0], ["Ac", "4a", 0, 0.3771, 0.1799], ["Ac", "4a", 0, 0.3889, 0.7959], ["Np", "4a", 0, 0.304, 0.4793], ["S", "4a", 0, -0.002, 0.6959], ["S", "4a", 0, 0.1381, 0.4804], ["S", "4a", 0, 0.1954, 0.1333], ["S", "4a", 0, 0.2087, 0.8244], ["S", "4a", 0, 0.4556, 0.4189]], "relaxed_in": "r²SCAN", "starting_structure": "a calculated one from the Alexandria database"}, "values": {"magnetic_order": "antiferromagnetic", "kind_of_order_is_decided_in_this_method": false, "net_moment_μB_per_formula_unit": 0.0, "site_moments_μB": {"Np": [3.58, -3.58]}, "with_spin_orbit": {"sizes_of_spin_moments_μB": {"Np": 3.42}}, "without_it_on_the_same_k_points": {"sizes_of_spin_moments_μB": {"Np": 3.58}}, "list_of_orders": [{"order": "parallel spins", "energy_meV_per_magnetic_atom": 0}, {"order": "the ground state's order (spins opposed in all of the Np–Np pairs at 4.19 Å, half at 6.76 Å and half at 8.83 Å)", "energy_meV_per_magnetic_atom": 0.2}, {"order": "spins opposed in none of the Np–Np pairs at 4.19 Å, half at 6.76 Å and none at 8.83 Å", "energy_meV_per_magnetic_atom": 0.4}, {"order": "spins opposed in none of the Np–Np pairs at 4.19 Å, none at 6.76 Å and all at 8.83 Å", "energy_meV_per_magnetic_atom": 0.6}]}, "ground_state": {"method": "r²SCAN", "program": "dft", "energy_above_hull_meV_per_atom": 26}, "notes_on_the_results": {"notes": ["The lowest orders lie so close that the rougher and the final runs rank them differently, so the kind of order isn't decided.", "By their coarse meshes of k-points, the list's energies can be several meV off.", "Spins are opposed in all of the Np–Np pairs at 4.18 Å. The spins form (110) layers 1.6 to 2.5 Å apart, two up and two down.", "This is the lowest state found from seven collinear starts. The list's distances and energies, per Np, are from rougher runs with fewer k-points, on the structure relaxed from parallel spins. With the two compared states relaxed and with the full k-points, this state lies 1.9 meV per Np below parallel spins. The list leaves out further states, from +0.9 up."]}}